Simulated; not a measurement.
{"formula": "Er4Co3Ga16", "space_group": "P4/mmm", "property": "optical response and colour of a metal", "method": {"name": "r²SCAN", "program": "our DFT code", "known_error": "In our tests on 21 metals, its reflectance near 633 nm missed the measured one by 4 percentage points in the median, but by 19 to 28 in copper, TiN and AuAl₂, and in an earlier test by 38 in VN."}, "notes": ["The spectrum is that of independent particles, without local fields or spin–orbit coupling. The free electrons' damping isn't calculated, but taken as 0.1 eV. The transitions between bands are smeared by 0.1 eV, and their lifetimes, which would smooth peaks and dips, are left out.", "A reflectance is a flat surface's at normal incidence, and the colour is that of its mirror reflection in daylight. They and ε are means over polarisations. The film is free-standing and has that mean ε, and the sunlight is AM1.5G. The sphere is far smaller than the wavelength, and a value for a range is a mean over photon energy. The dip is the lowest clear local minimum from 390 to 750 nm, and its place is only rough.", "The 4f electrons of Er are held in the core, so every transition from or to them is missing.", "The lowest plasmon is taken as the first energy at which ε₁ rises through zero with an ε₂ under 2, or under 5 if that zero is sharp. The strongest peak of energy loss can lie far higher. Over 8 eV ε₁ often grazes zero, so the plasmon can be many eV wide, and another zero could have counted. Its energy hasn't been tested against measurement.", "The remaining notes are on the crystal's structure and ground state.", "Er is calculated as trivalent, with its 4f electrons held in the core, so their moment and levels are left out. Its PAW file is pslibrary's, regenerated with an added f projector that was set by agreement with VASP."], "values": {"unscreened_plasma_energy_of_free_electrons_eV": 2.76, "least_unscreened_plasma_energy_over_polarisations_eV": 1.59, "polarisation_of_plasmon_and_onset": "across c", "lowest_plasmon_eV": 14.91, "interband_onset_eV": null, "reflectance_percent": {"450 nm": 57, "550 nm": 57, "633 nm": 58, "650 nm": 58}, "permittivity_at_633_nm": {"ε1": 5.6, "ε2": 31}, "dip_in_reflectance": {"wavelength_nm": 570, "reflectance_percent": 57}, "interband_ε2": {"0.5 eV": 34, "0.75 eV": 31, "1 eV": 40, "1.25 eV": 38, "1.5 eV": 37, "2 eV": 30, "3 eV": 24, "5 eV": 8.6}, "colour_CIELAB": {"L*": 80, "a*": 0, "b*": 0, "C*": 0}, "sunlight_absorbed_by_an_opaque_piece_percent": 41, "daylight_through_a_10_nm_film_percent": 15, "width_of_hyperbolic_range_eV": 0.0, "absorption_of_a_small_sphere_in_water_um2_per_um3": {"400 to 700 nm": 9.4, "700 to 1350 nm": 3.2}, "mean_interband_ε2_from_800_to_2500_nm": 36}, "structure": {"cell": {"a": 5.942, "c": 10.934}, "sites": [["Er", "4i", 0, 0.5, 0.195], ["Co", "1a", 0, 0, 0], ["Co", "2e", 0, 0.5, 0.5], ["Ga", "2g", 0, 0, 0.2189], ["Ga", "2h", 0.5, 0.5, 0.1939], ["Ga", "4j", 0.2808, 0.2808, 0], ["Ga", "8r", 0.2496, 0.2496, 0.3843]], "relaxed_in": "r²SCAN", "starting_structure": "a calculated one from the Materials Project"}, "ground_state": {"method": "r²SCAN", "program": "our DFT code", "energy_above_hull_meV_per_atom": 0, "magnetic_order_without_4f_moments": "none"}, "notes_on_the_results": {"notes": ["The free electrons' plasma energy is 2.76 eV (3.2 across c and 1.6 along c). The plasmon is given for light polarised across c, where the crystal conducts best. That polarisation's ε₁ first rises through zero at 0.52 eV, but with an ε₂ of 37 that is too damped to count as a plasmon. The lowest zero that is sharp, or has little loss, is the plasmon at 14.91 eV.", "Up to 8 eV, the mean ε₂ of the transitions between bands has a local peak of 41 at 1.1 eV. For light polarised across c, the ε₂ of the transitions between bands is already over 1 at 0.3 eV, the lowest energy that is looked at, so no onset is given. A clear window, in which it stays under 1 just above the plasmon, is looked for only where the plasmon lies under 5 eV.", "At 633 nm, depending on the polarisation, it reflects 56% across c and 61% along c, a contrast of 5 points.", "The absorption of a small sphere of it in water has no strong, clear peak between 0.5 and 5 eV, but rises to 60 μm² per μm³ by 5 eV. The sphere's plasmon needs ε₁ near −3.5 and a small ε₂.", "From 2.28 eV to 2.91 eV, ε₁ is negative for one polarisation and positive for another, and that is the widest of several such stretches. But to count as hyperbolic it has to be larger in size than ε₂ in both, and no such range is 0.05 eV wide. Within that stretch it comes nearest at 2.64 eV, where ε is 1.9 + 24i across c and −3.4 + 28i along c."]}, "run_times": {"this_property": ["Our DFT code, r²SCAN single point with independent-particle optics (23 atoms, 150 k-points, 75-point k-mesh for the optics, 303 bands, k·p interpolation between the k-points): 3.4 min on 4 vCPUs (AMD EPYC)."]}}